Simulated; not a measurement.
{"material": "amorphous Fe₇₄Sn₂₆", "nominal_atomic_percent": {"Fe": 74.0, "Sn": 26.0}, "how_its_cells_were_made": "The learned potential PET-OMat-S 1.0 cooled 4 melts of about 100 atoms (starting temperature 1200 to 1500 K) at 9.7 to 35 K/ps, with its pressure corrected to DFT's, to 45% of their starting temperature, and then to 300 K in a few ps. VASP, in r²SCAN at one k-point, with collinear spin from a ferromagnetic start, then relaxed each glass's atoms and volume at 0 K. So fast a quench leaves more disorder than a real glass has, and the composition may really crystallise or unmix.", "cell": "Number 2 of 4. One cell's values scatter about the glass's.", "atoms_in_the_cell": {"Fe": 74, "Sn": 26}, "structure": {"method": "A learned potential's quench, relaxed in r²SCAN by VASP.", "cubic_cell_side_angstrom": 11.629, "positions_angstrom": {"Fe": [[10.92, 10.0, 1.07], [11.05, 1.98, 6.12], [8.83, 4.47, 3.54], [4.56, 3.05, 5.07], [6.46, 5.0, 3.58], [9.7, 11.51, 5.04], [10.25, 0.04, 7.69], [8.88, 1.63, 9.47], [7.85, 6.83, 10.93], [10.54, 9.37, 5.84], [10.25, 9.32, 8.5], [10.08, 6.04, 11.35], [8.67, 4.6, 9.62], [7.17, 0.34, 8.13], [1.06, 0.71, 7.87], [9.23, 9.87, 3.04], [7.66, 3.97, 7.44], [5.1, 11.01, 6.99], [6.56, 6.73, 1.56], [9.5, 3.87, 5.76], [7.41, 6.31, 8.26], [4.21, 3.44, 8.5], [10.45, 2.94, 1.99], [9.87, 0.5, 2.45], [0.11, 7.6, 0.76], [0.12, 1.31, 3.81], [5.83, 1.97, 6.82], [8.35, 10.19, 7.05], [11.34, 4.86, 9.29], [9.88, 3.53, 11.38], [10.77, 11.15, 10.26], [9.95, 8.69, 10.83], [8.26, 5.06, 1.18], [4.9, 0.85, 9.07], [8.54, 1.77, 6.72], [0.26, 4.57, 6.66], [6.09, 7.37, 4.18], [3.43, 1.47, 7.26], [9.68, 5.45, 7.44], [1.45, 3.1, 8.07], [2.7, 10.93, 6.31], [9.72, 6.95, 9.21], [2.9, 4.05, 6.5], [10.14, 3.12, 8.08], [6.67, 2.59, 9.05], [1.36, 8.99, 5.26], [10.25, 6.15, 5.11], [0.85, 9.9, 7.68], [7.16, 3.27, 5.09], [10.45, 5.68, 2.19], [8.57, 10.76, 9.7], [0.49, 7.0, 10.12], [8.34, 6.9, 3.31], [4.32, 0.66, 4.93], [7.81, 5.92, 5.59], [9.44, 1.07, 0.16], [1.85, 1.88, 5.59], [7.54, 0.19, 2.35], [9.22, 2.07, 4.16], [0.41, 11.37, 5.7], [2.96, 10.94, 8.75], [7.55, 3.1, 11.27], [2.73, 1.69, 9.68], [6.02, 1.96, 3.41], [8.06, 2.56, 1.97], [9.12, 7.83, 1.26], [5.8, 10.12, 9.16], [4.94, 2.59, 10.77], [11.59, 10.51, 3.47], [7.78, 8.59, 9.17], [2.26, 11.31, 3.9], [8.19, 8.77, 4.92], [8.59, 10.33, 0.55], [8.98, 7.75, 6.97]], "Sn": [[7.05, 0.12, 5.14], [2.92, 7.08, 0.26], [0.67, 4.85, 0.44], [2.02, 6.28, 5.23], [2.41, 5.56, 8.77], [4.73, 11.5, 2.34], [11.07, 7.94, 3.37], [5.37, 5.2, 6.33], [5.66, 3.85, 1.4], [6.75, 9.21, 2.38], [1.97, 9.32, 2.05], [5.66, 8.31, 11.09], [0.05, 3.99, 4.08], [3.32, 8.51, 7.69], [0.05, 7.3, 7.35], [2.69, 2.85, 0.46], [6.29, 8.38, 6.85], [4.13, 9.3, 4.63], [0.59, 0.71, 1.16], [6.81, 0.53, 11.09], [11.61, 2.04, 10.02], [1.16, 9.52, 10.43], [2.85, 2.42, 3.25], [3.84, 11.11, 11.21], [5.88, 5.06, 10.04], [4.02, 6.04, 2.97]]}}, "density": {"method": "The volume that VASP's r²SCAN gave after the learned potential's quench.", "known_error": "Against 31 measured amorphous metals it was 3% high on average, and its root-mean-square error in a change was 9%.", "g_per_cm3": 7.62}}